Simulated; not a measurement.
{"defect": "a vacancy of O", "passivant": "2 F", "place": "0.0 Å into the bixbyite In₂O₃ from interface 1, bixbyite In₂O₃(001) under amorphous Al₂O₃", "stack": "amorphous Al₂O₃ on bixbyite In₂O₃(001)", "series": ["the passivants of one O vacancy (at O172, a vacancy of O) in a stack of amorphous Al₂O₃ on bixbyite In₂O₃(001), by the passivant", "2 F at the O vacancy of bixbyite In₂O₃ in a stack of amorphous Al₂O₃ on bixbyite In₂O₃(001), by its depth at interface 1, bixbyite In₂O₃(001) under amorphous Al₂O₃"], "model": "The clean cell has 230 atoms and is 10.2 × 10.2 Å in the plane. It repeats 15 Å of bixbyite In₂O₃ and 12 Å of amorphous Al₂O₃, with no vacuum. The periodic stack has 15 Å of bixbyite In₂O₃(001), at its own lattice, and 12 Å of amorphous Al₂O₃, with two abrupt interfaces and no hydrogen. The glass was melted and quenched between the crystal's faces, with springs to keep the crystal whole, on the learned potential NEP89, and then annealed on the learned potential PET-MAD, while a restraint kept the layers from polarising along the normal. This one was chosen from 8 that r²SCAN relaxed, by their energies, gaps, built-in fields and odd coordinations. r²SCAN aged it by keeping whichever of 140 local disturbances lowered it, and relaxed its atoms and its period. It is one model of many possible local structures. The disorder of so small a cell leaves a built-in field of about 0.5 V/nm in the film, in HSE06, which shifts its levels with depth.", "method": "Plane-wave PAW DFT in our DFT code, with waves that fade out about a cutoff of 510 eV and end at 561, the one k-point (¼, ¼, ¼) and 0.01 eV of Gaussian smearing. The meta-GGA r²SCAN and the screened hybrid HSE06 each relaxed all the atoms, at a fixed lattice. The learned potential PET-MAD, which knows no charge, relaxed 44 starts of the bare defect and 56 with the passivant, and proposed their forms. Rough neutral single points, and then the relaxed states' orbitals, suggested which charges could be stable with the Fermi level between about -0.2 and 4.2 eV on HSE06's scale below. No charge past ±4 was tried, nor past ±2 in a cell that differs from the clean one only by an O atom or an added H. r²SCAN relaxed the likeliest forms, and any that were built by rule, with the charge +2, +1 or 0 when bare and +2, +1 or 0 with the passivant. In each charge that the bare defect or the passivated one held, it also relaxed any new form among the lowest two that another learned potential found from those forms and 32 or more distortions. For the bare and the passivated defect that search had two rounds, whose starts and forms are counted together, repeats included. The second had more and other distortions, and handed up to twice as many forms to r²SCAN. HSE06 relaxed the lowest of them, and further starts. Each charge's lowest state was then solved again with a free spin and a search for lower electronic states. A charge counts only if it stays at the defect, and its periodic images are removed by this study's own solution of Komsa and Pasquarello's model for layered dielectrics. The single points are only of the charges that HSE06 holds. So small a cell can't show a shallow level. A layer's band edges are calculated apart, in the same functional on a k-mesh, and lined up by the potential at its inner atoms. They are the bulk material's, and lack a thin layer's confinement, though a monolayer's are those of the lone sheet. A crystal's have r²SCAN's shift from spin–orbit coupling, which nothing else has, and a glass's lie in the tails of its bands. No energy has vibrations or temperature.", "known_errors": "Against 10 measured activation energies of H₂'s reaction with dangling bonds and of the H's loss, with zero-point terms, HSE06 was 0.35 eV off on average (16% of their size). That missed our marks, but beat predicting no change between like cases. The others' mean misses were: HISS 0.36 eV (17%), r²SCAN 0.39 eV (18%). At the Si and Ge of a channel, its barriers counted from H₂ in the gas were on average 0.33 eV too low (21%), and its energies to free an H atom 0.48 eV too high (18%). Some of the measured barriers count from H₂ dissolved in the oxide, which could move that first error by 0.1 eV (6%) either way. Those are all in Si, SiGe, SiC or SiO₂, and no other material's, passivant's or step's energy was checked. r²SCAN's anharmonic X–H stretches were on average 2.6% from 12 measured ones, some of them on free surfaces. That failed our check, as it did no better between like cases than predicting no change. Against 10 measured levels of dangling bonds at Si and SiC under SiO₂, HSE06 was 0.58 eV off on average (28% of the gap). That failed our check, as it did no better between like cases than predicting no change. On Si its +1/0 levels were on average 0.31 eV too low (28%), and its 0/−1 levels 0.13 eV too high (12%). On SiC those of a C adatom over a second-layer C, which may not be the measured centre, were 2.01 eV too high (62%). Against 46 measured levels of main-group defects in bulk crystals, placed in the middle of such stacks' channels, HSE06 gave a value for 43, and was 0.13 eV off on average (7% of the gap). That missed our marks, but beat predicting no change between like cases. Against 24 measured levels of transition metals placed likewise, HSE06 was 0.18 eV off on average (13% of the gap). That passed our check. Against 9 measured levels in insulators, which are less surely assigned, HSE06 gave a value for 7, and was 0.54 eV off on average (8% of the insulator's calculated gap), mostly too low. That missed our marks, but beat predicting no change between like cases. Against 36 measured valence offsets at insulators, HSE06 was 0.73 eV off on average (36% of their size), mostly too low. That missed our marks, but beat predicting no change between like cases. HSE06's isotropic hyperfine couplings were a median of 22% from 9 measured ones. That missed our marks, but beat predicting no change between like cases. A 4×4 k-mesh moved r²SCAN's formation energies of seven defects by up to 0.03 eV (about 1%) in a stack on Si that is 12 Å wide, and a Si vacancy's by 0.18 eV (about 5%) in one of 11 Å. The search for forms had one round unless the method says two, and it can miss a lower one, above all in a glass. After one round, a harder search put some charge over 0.1 eV lower in r²SCAN in 18 of 70 random defects, by 0.55 eV on average (19% of those formation energies) and up to 1.3. After two, a third round did so in 8 of 50 others, by 0.47 eV on average (23% of those formation energies) and up to 1.0. A state with fewer than two unpaired electrons had our DFT code's light search for lower electronic states, and its standard one lowered none of 180 such states. In 139 defects, VASP's r²SCAN levels on the same structures differed by 0.02 eV on average (0.8% of the first layer's HSE06 gap). In 73 cases drawn at random, a wider search from another seed found a passivated form over 0.1 eV lower in r²SCAN for 21, by up to 3.44 eV (74% of its binding energy). In 69 cases, VASP's r²SCAN binding energy on the same structures differed by 0.03 eV on average (0.5%).", "notes": ["The lone interstitial: In HSE06's charge −1 it brings the new bonds In24–F231, In27–F231, In32–F231, Al127–O194, Al133–O230 and Al139–O204. Charge +1 is lower in part of the gap, with holes in a new bond between two of the stack's anions beside the F.", "Bare: At a level outside the gap of bixbyite In₂O₃, one of the two charges would in time give its carrier to those bands. It stays at the defect here, since this thin cell's gap is wider or its own atoms hold it.", "With the passivant: Other charges were tried only in r²SCAN, which gave none that HSE06 took up. This cell can't show a shallow level.", "With the passivant: The defect may have further levels in its own layer's wider gap, since a charge whose orbital lies in the bands of bixbyite In₂O₃ can't be kept on it here.", "Bare: In a separate study of the same states, a cell of twice the area moved HSE06's level +2/+1 by +0.40 eV (15% of the gap). So the levels aren't converged to better than that."], "conventions": "Edges, levels and orbitals count from each functional's own valence edge of bixbyite In₂O₃, where that layer comes nearest to the bare defect, though a lone interstitial inside that layer counts from the edge at its own place. A built-in field makes that edge vary with depth, which moves any energy that changes the charge. A binding energy is what it takes to remove the passivant, and a reaction energy is negative where passivation gives energy off. An energy at an edge or at mid-gap has the Fermi level there in bixbyite In₂O₃, and each defect in its lowest held charge. Atoms keep their numbers in the clean stack, added ones follow those, and z runs across the layers. Each near atom is at its periodic image nearest the defect, so a bond may cross the cell's edge. An IAO charge is an atom's charge in our DFT code's intrinsic atomic orbitals.", "band_edges_eV": {"HSE06": {"bixbyite In₂O₃": {"valence": 0.0, "conduction": 2.6}, "amorphous Al₂O₃": {"valence": -0.17, "conduction": 5.26}}, "HISS": {"bixbyite In₂O₃": {"valence": 0.0, "conduction": 3.55}, "amorphous Al₂O₃": {"valence": -0.26, "conduction": 6.25}}, "TASK": {"bixbyite In₂O₃": {"valence": 0.0, "conduction": 2.67}, "amorphous Al₂O₃": {"valence": -0.13, "conduction": 5.99}}, "r²SCAN": {"bixbyite In₂O₃": {"valence": 0.0, "conduction": 1.67}, "amorphous Al₂O₃": {"valence": -0.05, "conduction": 4.32}}, "G₀W₀ from HSE06, in the bulk crystal, on HSE06's scale, with no like correction to the defect's levels": {"known_error": "G₀W₀'s edges aren't shown to be better than the hybrids'. It has no vertex terms or vibrations, its gap of Si is 1.41 eV, or 26% over the 1.12 measured at room temperature, and a start from r²SCAN made seven crystals' gaps 6 to 15% narrower.", "bixbyite In₂O₃": {"valence": -0.86, "conduction": 2.54}}}, "binding_energy_eV": {"against 2 free F atoms": {"with both in charge 0": {"HSE06": 10.12, "HISS": 10.53, "r²SCAN": 10.75}, "at the valence edge": {"HSE06": 5.52, "HISS": 4.71, "r²SCAN": 7.79}, "at mid-gap": {"HSE06": 8.12, "HISS": 8.25, "r²SCAN": 9.45}, "at the conduction edge": {"HSE06": 10.12, "HISS": 10.53, "r²SCAN": 10.75}}, "against 2 separate atoms of interstitial F, as found at one place 7.2 Å into the bixbyite In₂O₃": {"at the valence edge, with that as the fluoride ion": {"HSE06": 5.88, "r²SCAN": 5.82}, "at mid-gap, with that as the fluoride ion": {"HSE06": 5.88, "r²SCAN": 5.82}, "at the conduction edge, with that as the fluoride ion": {"HSE06": 5.27, "r²SCAN": 5.44}, "at mid-gap, with that in its lowest charge, which in HSE06 is +1": {"HSE06": 5.34, "r²SCAN": 5.82}}}, "reaction_energy_at_mid-gap_eV": {"exchanging atoms with F₂ molecules": {"HSE06": -6.57, "HISS": -6.96, "r²SCAN": -7.74}}, "effect on the gap of bixbyite In₂O₃": {"bare, it has a deep level in the gap; with the passivant, it is neutral across the gap": ["HSE06", "HISS", "r²SCAN"]}, "lowest_held_charges_as_the_Fermi_level_rises_through_that_gap": {"bare": {"HSE06": ["+2", "0"], "HISS": ["+2", "0"], "TASK": ["+2", "0"], "r²SCAN": ["+2", "0"]}, "passivated": {"HSE06": ["0"], "HISS": ["0"], "r²SCAN": ["0"]}}, "charge_transition_levels_eV": {"bare": {"+2/0": {"HSE06": 2.3, "HISS": 2.91, "TASK": 1.67, "r²SCAN": 1.48}, "+1/0, which are never the lowest together in HSE06": {"HSE06": 1.95, "HISS": 2.54, "TASK": 1.3, "r²SCAN": 1.2}}, "passivated": "No deep level was found."}, "agreement_of_the_functionals": {"spread_of_the_binding_energy_at_mid-gap": "1.33 eV, or 16% of HSE06's binding energy", "all_give_the_reaction_with_the_elements_one_sign": true, "all_give_one_effect_on_the_gap": true}, "bare_at_mid-gap_in_HSE06": [{"charge": "+2", "net_spin_moment_mu_B": 0, "atoms": [{"atom": "Al151", "bonds_angstrom": {"O115": 1.712, "O190": 1.717, "O193": 1.822, "O227": 1.91}, "bond_angles_degrees": [90.6, 95.3, 96.9, 113.9, 118.2, 141.2], "iao_charge": 1.34, "iao_charge_in_the_clean_stack": 1.31}, {"atom": "In48", "bonds_angstrom": {"O100": 2.069, "O114": 2.108, "O97": 2.129, "O193": 2.155, "O206": 2.201}, "iao_charge": 1.25, "iao_charge_in_the_clean_stack": 1.26}, {"atom": "In44", "bonds_angstrom": {"O102": 2.051, "O227": 2.087, "O99": 2.108, "O216": 2.132, "O88": 2.244}, "iao_charge": 1.26, "iao_charge_in_the_clean_stack": 1.28}, {"atom": "In41", "bonds_angstrom": {"O88": 2.116, "O113": 2.152, "O101": 2.155, "O85": 2.165, "O104": 2.172}, "iao_charge": 1.26, "iao_charge_in_the_clean_stack": 1.25}, {"atom": "O227", "bonds_angstrom": {"Al140": 1.869, "Al151": 1.91, "In44": 2.087}, "bond_angles_degrees": [102.3, 125.2, 127.7], "iao_charge": -0.84, "iao_charge_in_the_clean_stack": -0.86}, {"atom": "In43", "bonds_angstrom": {"O103": 2.084, "O219": 2.099, "O114": 2.12, "O85": 2.186, "O98": 2.205}, "iao_charge": 1.26, "iao_charge_in_the_clean_stack": 1.26}, {"atom": "O113", "bonds_angstrom": {"Al130": 1.781, "Al143": 1.919, "In41": 2.152}, "bond_angles_degrees": [102.5, 124.4, 130.4], "iao_charge": -0.85, "iao_charge_in_the_clean_stack": -0.85}, {"atom": "Al156", "bonds_angstrom": {"O171": 1.766, "O117": 1.777, "O199": 1.782, "O180": 1.801}, "bond_angles_degrees": [87.8, 92.4, 105.5, 107.4, 108.2, 151.6], "iao_charge": 1.33, "iao_charge_in_the_clean_stack": 1.31}], "distances_across_the_defect_angstrom": {"Al151–In48": 3.31, "Al151–In44": 3.59, "In48–In44": 4.4}, "new_bonds_angstrom": {"Al151–O227": 1.91}, "broken_bonds_angstrom": {"In41–O227": 2.87, "In43–O113": 2.77, "Al156–O206": 2.8}, "largest_move_of_a_host_atom_angstrom": {"within 5 Å": 0.93, "beyond": 0.17}, "included_correction_for_periodic_images_eV": 0.31}], "passivated_in_HSE06": [{"charge": "0", "net_spin_moment_mu_B": 0, "atoms": [{"atom": "F231", "bonds_angstrom": {"Al156": 1.909, "Al151": 1.95}, "bond_angles_degrees": [159.4], "iao_charge": -0.52}, {"atom": "F232", "bonds_angstrom": {"Al151": 1.891, "In48": 2.216, "In44": 2.29}, "bond_angles_degrees": [92.2, 118.3, 148.2], "iao_charge": -0.49}, {"atom": "Al151", "bonds_angstrom": {"O115": 1.758, "O193": 1.776, "O190": 1.808, "F232": 1.891, "F231": 1.95}, "iao_charge": 1.36, "iao_charge_in_the_clean_stack": 1.31}, {"atom": "In48", "bonds_angstrom": {"O100": 2.103, "O97": 2.133, "O114": 2.136, "O206": 2.182, "F232": 2.216, "O193": 2.243}, "iao_charge": 1.29, "iao_charge_in_the_clean_stack": 1.26}, {"atom": "In44", "bonds_angstrom": {"O227": 2.083, "O102": 2.086, "O216": 2.161, "O99": 2.171, "O88": 2.287, "F232": 2.29}, "iao_charge": 1.3, "iao_charge_in_the_clean_stack": 1.28}, {"atom": "Al156", "bonds_angstrom": {"O199": 1.829, "O117": 1.83, "O180": 1.878, "F231": 1.909, "O171": 1.967}, "iao_charge": 1.32, "iao_charge_in_the_clean_stack": 1.31}, {"atom": "O206", "bonds_angstrom": {"Al143": 1.862, "In46": 2.089, "In48": 2.182}, "bond_angles_degrees": [100.2, 102.1, 122.5], "iao_charge": -0.83, "iao_charge_in_the_clean_stack": -0.82}], "distances_across_the_defect_angstrom": {"Al151–In48": 2.97, "Al151–In44": 3.6, "In48–In44": 4.33}, "new_bonds_angstrom": {"In44–F232": 2.29, "In48–F232": 2.22, "Al151–F231": 1.95, "Al151–F232": 1.89, "Al156–F231": 1.91}, "broken_bonds_angstrom": {"Al156–O206": 2.47}, "largest_move_of_a_host_atom_angstrom": {"within 5 Å": 0.39, "beyond": 0.15}, "included_correction_for_periodic_images_eV": -0.01, "near_atoms_angstrom": {"F232": [0.28, 0.38, -0.87], "F231": [-0.45, -0.44, 1.19], "Al151": [0.59, 1.17, 0.82], "In48": [-1.63, 1.47, -1.13], "O193": [-0.82, 2.26, 0.8], "In44": [1.66, -1.32, -1.54], "O190": [1.64, 2.38, -0.01], "Al156": [-1.97, -1.57, 1.44], "O115": [1.55, 0.93, 2.27], "O227": [2.89, -0.04, -0.46], "O206": [-2.97, 0.15, -0.02], "O117": [-1.7, -2.63, -0.03], "O102": [0.06, -2.08, -2.65], "O100": [-2.32, 0.27, -2.71], "O216": [2.13, -2.9, -0.13], "O97": [-0.43, 2.56, -2.52], "O199": [-2.5, -0.42, 2.75], "Al161": [1.84, -0.67, 3.26], "O180": [-1.0, -2.87, 2.39], "O88": [2.33, 0.15, -3.15], "O217": [0.18, -0.93, 3.82], "In46": [-3.61, -1.17, -1.5], "O114": [-3.07, 2.77, -0.23], "Al129": [-1.4, -0.25, 4.12], "Al143": [-4.1, 1.41], "O99": [2.86, -2.63, -2.79], "O171": [-3.7, -2.39, 1.86]}}], "charges_tried_and_not_held_with_the_passivant": {"r²SCAN": {"+2": "the charge or a change of bonds went elsewhere in the stack", "+1": "the charge or a change of bonds went elsewhere in the stack"}}, "run_times": ["r²SCAN relaxation in our DFT code, 63 runs (229 to 231 atoms): 56 to 687 s each on 16 vCPUs (AMD EPYC, Intel Xeon).", "search of the defect's forms with the learned potential PET-MAD, 6 runs (229 to 231 atoms): 169 to 544 s each on 16 vCPUs (AMD EPYC, Intel Xeon).", "r²SCAN single point with a search for lower states in our DFT code, 8 runs (229 to 231 atoms): 96 to 283 s each on 16 vCPUs (AMD EPYC, Intel Xeon).", "r²SCAN rough single points on the proposed forms in our DFT code, 13 runs (229 to 231 atoms): 20 to 239 s each on 16 vCPUs (AMD EPYC, Intel Xeon).", "relaxations with a learned potential, and not DFT, 14 runs (229 to 231 atoms): 8 to 15 s each on one shared H100.", "HSE06 relaxation in our DFT code (230 atoms): 186 s on 16 vCPUs (AMD EPYC).", "HSE06 single point with a search for lower states in our DFT code (230 atoms): 371 s on 32 vCPUs (AMD EPYC).", "HSE06 relaxation in our DFT code, 9 runs (229 to 231 atoms): 12 to 24 s each on one H200.", "HSE06 single point with a search for lower states in our DFT code, 7 runs (229 to 231 atoms): 26 to 40 s each on one H200.", "HISS single point with a search for lower states in our DFT code, 4 runs (229 to 231 atoms): 40 to 46 s each on one H200.", "HISS single point with a search for lower states in our DFT code (230 atoms): 462 s on 32 vCPUs (AMD EPYC).", "TASK single point with a search for lower states in our DFT code, 4 runs (229 to 230 atoms): 94 to 265 s each on 16 vCPUs (AMD EPYC, Intel Xeon)."]}